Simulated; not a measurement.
{"formula": "LaMnO3", "space_group": "C2/c", "property": "plasma frequency and Fermi velocity", "method": {"name": "r²SCAN+U (U = 1.7 eV on Mn)", "program": "The DFT code and BoltzTraP2 26.3.1", "known_error": "In our tests on 28 metals, its plasma frequencies missed the measured ones by 13% in the median and were mostly too high, most of all in the magnets Fe and FeSn, at 1.7 and 2.6 times the measured."}, "notes": ["BoltzTraP2 interpolated the bands from 10422 irreducible k-points. The sums over the Fermi surface are at 300 K, without spin–orbit coupling. The plasma frequency is Drude's, unscreened. All electrons are taken to have one mean free path λ, which isn't calculated. Correlations that make electrons heavier are left out.", "These figures depend on the U, and this method can leave a real Mott insulator metallic.", "These are the figures of the magnetic order that is given, and can change much with that order.", "The remaining notes are on the crystal's structure and ground state.", "r²SCAN+U can choose the wrong magnetic order, or give one to a crystal that really has none."], "caution": "Some of these results are doubtful; see the notes after them.", "structure": {"cell": {"a": 9.54, "b": 5.587, "c": 5.522, "beta": 124.75}, "sites": [["La", "4e", 0, 0.2429, 0.25], ["Mn", "4c", 0.25, 0.25, 0], ["O", "4e", 0, 0.672, 0.25], ["O", "8f", 0.2072, 0.0016, 0.697]], "relaxed_in": "r²SCAN+U (U = 1.7 eV on Mn)", "starting_structure": "a calculated one from the Open Quantum Materials Database"}, "values": {"plasma_frequency_eV": 1.47, "rms_fermi_velocity_1e5_m_per_s": 4.49, "resistivity_times_mean_free_path_1e-16_ohm_m2": 111, "lowest_plasma_frequency_eV": 1.36, "highest_plasma_frequency_eV": 1.57, "resistivity_times_mean_free_path_along_best_axis_1e-16_ohm_m2": 102, "resistivity_times_mean_free_path_along_worst_axis_1e-16_ohm_m2": 124, "spin_polarisation_of_current_percent": 100}, "ground_state": {"method": "r²SCAN+U", "program": "dft", "energy_above_hull_meV_per_atom": 0, "magnetic_order": "ferromagnetic"}, "notes_on_the_results": {"notes": ["The plasma frequency is 1.57 eV at 2° from the normal to the bc plane, 1.47 along b and 1.36 at 2° from c, with a root mean square of 1.47.", "The resistivity times λ is 102 × 10⁻¹⁶ Ω m² normal to the bc plane, 110 along b and 124 along c, with a harmonic mean of 111.", "The mean plasma frequency is 1.47 eV for the majority spin and 0.00 eV for the minority spin, which add in squares. In these sums the two spins have 0.05 and 0.00 states per eV and atom. With one relaxation time, the current's spin polarisation is 100%, in favour of the majority spin.", "In this method it has few carriers, whose number rests on a slight overlap of the bands, so these figures are only rough.", "The remaining notes are on the crystal's structure and ground state.", "The crystal comes out as a metal with its U, which suits insulators: a U favours moments, and an order of charges or orbitals that would open a gap can be missed.", "r²SCAN+U can leave a compound of trivalent Mn without a gap, and in another magnetic order, where the real one is an insulating antiferromagnet.", "The search for its ground state included starts in which octahedra of Mn had been given a Jahn–Teller distortion, and the lowest state came from those. Other distortions weren't searched for, so the crystal may be unstable against one.", "Its competing phases had fewer starts in their searches, so one with Mn may have a lower state too, which would raise the energy above the hull."]}, "run_times": {"this_property": ["r²SCAN+U single point with band energies, 26 runs (10 atoms, 9×9×9 k-mesh, spin-polarised): from 24 s (bands at 751 k-points) to 2.7 min (bands at 802 k-points) on 16 vCPUs (Intel Xeon), summing to 24 min.", "BoltzTraP2, band interpolation and Boltzmann transport, 3 runs (10 atoms, 4 bands): from 6 s (164 irreducible k-points) to 13 s (1,305 irreducible k-points) on 4 vCPUs (AMD EPYC), summing to 25 s.", "BoltzTraP2, band interpolation and Boltzmann transport, 2 runs (10 atoms, 4 bands): 36 s (3,757 irreducible k-points) and 5.4 min (10,422 irreducible k-points) on 32 vCPUs (AMD EPYC).", "Together these used 9.7 vCPU-hours."]}}